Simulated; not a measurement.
{"formula": "SrMnIrSi2", "space_group": "I-4m2", "property": "optical response and colour of a metal", "method": {"name": "r²SCAN", "program": "dft", "known_error": "In our tests on 21 metals, its reflectance near 633 nm missed the measured one by 4 percentage points in the median, but by 19 to 28 in copper, TiN and AuAl₂, and in an earlier test by 38 in VN."}, "notes": ["The spectrum is that of independent particles, without local fields or spin–orbit coupling. The free electrons' damping isn't calculated, but taken as 0.1 eV. The transitions between bands are smeared by 0.1 eV, and their lifetimes, which would smooth peaks and dips, are left out.", "A reflectance is a flat surface's at normal incidence, and the colour is that of its mirror reflection in daylight. They and ε are means over polarisations. The film is free-standing and has that mean ε, and the sunlight is AM1.5G. The sphere is far smaller than the wavelength, and a value for a range is a mean over photon energy.", "These are the figures of the magnetic order that is given, and can change much with that order. The plasma energy and colour can be far off if the moments are false.", "The lowest plasmon is taken as the first energy at which ε₁ rises through zero with an ε₂ under 2, or under 5 if that zero is sharp. The strongest peak of energy loss can lie far higher. Over 8 eV ε₁ often grazes zero, so the plasmon can be many eV wide, and another zero could have counted. Its energy hasn't been tested against measurement.", "The remaining notes are on the crystal's structure and ground state.", "r²SCAN can give a metal moments that are too large, or that the real one lacks, and can choose the wrong order."], "caution": "The crystal's structure or ground state is in some doubt; see the notes after the results.", "structure": {"cell": {"a": 4.08, "c": 10.678}, "sites": [["Sr", "2a", 0, 0, 0], ["Mn", "2c", 0, 0.5, 0.25], ["Ir", "2d", 0, 0.5, 0.75], ["Si", "4e", 0, 0, 0.3727]], "relaxed_in": "r²SCAN", "starting_structure": "a calculated one from the Alexandria database"}, "values": {"unscreened_plasma_energy_of_free_electrons_eV": 3.58, "least_unscreened_plasma_energy_over_polarisations_eV": 3.44, "polarisation_of_plasmon_and_onset": "none, as they are those of the mean ε", "lowest_plasmon_eV": 16.1, "interband_onset_eV": null, "reflectance_percent": {"450 nm": 41, "550 nm": 47, "633 nm": 45, "650 nm": 45}, "permittivity_at_633_nm": {"ε1": 3.9, "ε2": 15}, "interband_ε2": {"0.5 eV": 25, "0.75 eV": 29, "1 eV": 20, "1.25 eV": 18, "1.5 eV": 16, "2 eV": 15, "3 eV": 11, "5 eV": 6.3}, "colour_CIELAB": {"L*": 74, "a*": -3, "b*": 5, "C*": 6}, "sunlight_absorbed_by_an_opaque_piece_percent": 51, "daylight_through_a_10_nm_film_percent": 29, "width_of_hyperbolic_range_eV": 0.0, "absorption_of_a_small_sphere_in_water_um2_per_um3": {"400 to 700 nm": 16, "700 to 1350 nm": 6.8}, "mean_interband_ε2_from_800_to_2500_nm": 22}, "ground_state": {"method": "r²SCAN", "program": "dft", "energy_above_hull_meV_per_atom": 24, "magnetic_order": "ferromagnetic", "kind_of_order_is_decided_in_this_method": false}, "notes_on_the_results": {"notes": ["The free electrons' plasma energy is 3.58 eV (3.6 across c and 3.4 along c). The mean ε₁ first rises through zero at 1.00 eV, but with an ε₂ of 21 that is too damped to count as a plasmon. The lowest zero that is sharp, or has little loss, is the plasmon at 16.10 eV.", "Up to 8 eV, the mean ε₂ of the transitions between bands has a local peak of 33 at 0.6 eV. It is already over 1 at 0.3 eV, the lowest energy that is looked at, so no onset is given. A clear window, in which it stays under 1 just above the plasmon, is looked for only where the plasmon lies under 5 eV.", "At 633 nm, depending on the polarisation, it reflects 48% across c and 39% along c, a contrast of 9 points.", "The absorption of a small sphere of it in water has no strong, clear peak between 0.5 and 5 eV, but rises to 59 μm² per μm³ by 5 eV. The sphere's plasmon needs ε₁ near −3.5 and a small ε₂.", "From 6.12 eV to 7.75 eV, ε₁ is negative for one polarisation and positive for another, and that is the widest of several such stretches. But to count as hyperbolic it has to be larger in size than ε₂ in both, and no such range is 0.05 eV wide. Within that stretch it comes nearest at 6.37 eV, where ε is 1.2 + 5.5i across c and −1.5 + 7.1i along c.", "The remaining notes are on the crystal's structure and ground state.", "The magnetic order is undecided, since the lowest states are too close to rank with confidence."]}, "run_times": {"this_property": ["r²SCAN single point with independent-particle optics (5 atoms, 12×12×12 k-mesh, 70 bands, k·p interpolation between the k-points, spin-polarised): 2.2 min on 4 vCPUs (AMD EPYC)."]}}